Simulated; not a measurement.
{"formula": "HgPu(PO4)2", "space_group": "C2/m", "property": "refractive index and optical absorption", "method": {"name": "r²SCAN by independent particles, moved to HSE06's gap, without excitons, local fields, phonons or spin–orbit coupling", "program": "dft", "known_error": "We have no test on magnets, and in our tests on 54 other crystals with direct gaps over 1.2 eV, it missed the refractive index measured below the gap by 3% on average."}, "notes": ["Spin–orbit coupling, which is left out, splits a partly filled f shell, and may change the gap and this spectrum markedly.", "The onsets share the error of HSE06's gap. We have no test on such magnets, and in our tests on four magnetic dioxides of actinides HSE06 missed the measured gap by 0.3 eV on average.", "Coordinates of k are in the reciprocal axes of the conventional cell.", "The remaining notes are on the crystal's structure and ground state.", "A partly filled 5f shell has several states in r²SCAN, and a calculation can end in one that is up to 0.1 eV per atom above the lowest, with another gap and another ranking of the magnetic orders.", "r²SCAN puts the filled 5f levels of plutonium too high and the empty ones too low, so the real gap may be much wider than r²SCAN's, as it was by 1.5 to 2 eV in our tests of three dioxides.", "r²SCAN can choose the wrong magnetic order, or give one to a crystal that really has none."], "caution": "Some of these results are doubtful; see the notes after them.", "structure": {"cell": {"a": 8.753, "b": 5.704, "c": 7.665, "beta": 100.92}, "sites": [["Hg", "2a", 0, 0, 0], ["Pu", "2c", 0, 0, 0.5], ["P", "4i", 0.328, 0, 0.2704], ["O", "4i", 0.2253, 0, 0.4119], ["O", "4i", 0.2323, 0, 0.0795], ["O", "8j", 0.0693, 0.2788, 0.7064]], "relaxed_in": "r²SCAN", "starting_structure": "a calculated one from the Alexandria database"}, "values": {"refractive_index_at_long_wavelengths": 1.74, "electronic_permittivity": 3.01, "refractive_index_at_589_nm": 1.77, "refractive_index_at_589_nm_by_polarisation": {"perpendicular to the ab plane": 1.73, "along b": 1.74, "along a": 1.82}, "birefringence_at_long_wavelengths": 0.075, "birefringence_at_589_nm": 0.088, "abbe_number": 31, "onset_of_direct_absorption_at_1_per_μm_eV": 3.39, "onset_above_band_gap_eV": 0.46, "onset_of_direct_absorption_at_10_per_μm_eV": 4.78, "direct_absorption_at_589_nm_per_μm": 0, "efficiency_of_an_ideal_solar_cell_0.5_μm_thick_by_direct_absorption_percent": 1.2}, "ground_state": {"method": "r²SCAN", "program": "dft", "energy_above_hull_meV_per_atom": 0, "magnetic_order": "ferromagnetic", "kind_of_order_is_decided_in_this_method": false}, "notes_on_the_results": {"notes": ["Every transition is moved up by 1.84 eV, which makes the least direct gap 3.12 eV, as in HSE06. The band gap in HSE06 is 2.93 eV, and without phonons nothing is absorbed between the two.", "The transition across r²SCAN's least direct gap, at the zone-boundary point k = (1, 0, 0), is forbidden or nearly so: its Kane energy 2|p|²/m is under 0.01 eV. No transition at that point up to 3.0 eV higher has a mean Kane energy of 1 eV.", "Some polarisation reaches 1 per μm at 3.39 eV, and at 4.38 eV all of them do, a spread of 1.00 eV. The first polarisation lies along a and the last at 41° from c, 62° apart. In between, the strongest absorption falls back to 1.0 per μm, at 4.24 eV.", "Up to 10 eV, the mean ε₂, smoothed by 0.1 eV, has peaks of 1.2 at 5.0 eV, 1.5 at 7.6 eV, 2.6 at 8.5 eV and 2.1 at 9.3 eV.", "Sunlight (AM1.5G) offers 2.2 mA/cm² above the band gap of 2.93 eV, of which a film 500 nm thick on a mirror, with no reflection at its front, absorbs 0.5 by direct transitions. With only the radiative loss of a perfect absorber with that gap, a film's efficiency would be 1.2%. That is as uncertain as the absorption near the edge.", "The shift exceeds the gap that it corrects, so the strength of the absorption near the edge is uncertain. Where that absorption is strong, the index is uncertain too, even at long wavelengths. In a magnet one shift for all transitions is crude, and those within an ion's own shell, which colour many such crystals, are missing. With Pu, spin–orbit coupling could lower the edge by anything from almost nothing to about 1.2 eV, and no value from this spectrum is corrected for that. If p, d or f levels of Hg and Pu form a band edge, spin–orbit coupling mixes them, which can brighten a weak or forbidden transition, though not one that parity forbids, and can shrink the spread between polarisations. r²SCAN misplaces the f levels of Pu, so the transitions from or to them are unreliable.", "The remaining notes are on the crystal's structure and ground state.", "The ground state's moments on plutonium are the spins alone, without the orbital moments that spin–orbit coupling brings. The real moments on plutonium, and their order, may be quite different, or they may vanish.", "The magnetic order is undecided, since the lowest states are too close to rank with confidence."]}, "run_times": {"this_property": ["HSE06 single point with band energies, 2 runs (12 atoms, 36 k-points, bands at 3 k-points, spin-polarised): 2.6 to 3.9 min each on 16 vCPUs.", "PBEsol+U single point, 2 runs (12 atoms, 18 k-points, spin-polarised): 5 to 17 s each on 4 vCPUs.", "PBEsol+U search for the lowest filling of the orbitals (12 atoms, 18 k-points, spin-polarised, light settings): 1.9 min on 4 vCPUs (Intel Xeon).", "r²SCAN single point with independent-particle optics, 2 runs (12 atoms, 196 k-points, spin-polarised): 32 s (1 k-point for the optics, 29 empty bands) and 81 s (52 empty bands, k·p interpolation between the k-points) on 16 vCPUs (AMD EPYC).", "Together these used 2.4 vCPU-hours."]}}